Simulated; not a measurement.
{"formula": "RbUCl5", "space_group": "C2/c", "property": "magnetic ground state among collinear orders", "method": {"name": "r²SCAN+U (U = 1 eV on uranium)", "program": "dft", "known_error": "On oxides and halides of Ce and uranium we have tested it on only two measured magnets, which are too few to give its error."}, "notes": ["The moments are spins alone, and a site's is that within a sphere whose radius is about 0.4 of its atom's shortest bond.", "A label such as Cl3 counts that element's sites, in the structure's order.", "The values with spin–orbit coupling rest on a further run, with no atom moved and the spins started along c. All the others leave it out. A small change in an actinide's spin doesn't show that the coupling matters little.", "The moments on uranium are the spins alone, without the orbital moment, which opposes the spin and is usually as large or larger. The real moments on uranium, and their order, may be quite different, or they may vanish.", "In our tests on UO₂, CeO₂ and CeF₃, the gap in r²SCAN+U was about 1 to 3 eV too narrow (against the measured gaps in Chen and Kaltsoyannis, J. Phys. Chem. C 126, 11426, 2022; Lukens et al., Chemical Science, 2023; and Itoh et al., Journal of Luminescence, 2009).", "With spin–orbit coupling a gap in r²SCAN+U is usually too narrow, so it needn't be nearer the real one than the gap without."], "caution": "Some of these results are doubtful; see the notes after them.", "structure": {"cell": {"a": 12.138, "b": 8.345, "c": 10.854, "beta": 113.33}, "sites": [["Rb", "4e", 0, 0.4732, 0.25], ["U", "4a", 0, 0, 0], ["Cl", "4e", 0, 0.0621, 0.25], ["Cl", "8f", 0.0899, 0.2863, 1.0142], ["Cl", "8f", 0.2099, 0.123, 0.6175]], "relaxed_in": "r²SCAN+U (U = 1 eV on uranium)", "starting_structure": "a calculated one from the Alexandria database"}, "values": {"magnetic_order": "antiferromagnetic", "kind_of_order_is_decided_in_this_method": true, "net_moment_μB_per_formula_unit": 0.0, "site_moments_μB": {"U": [1.87, -1.87], "Cl3": [0.03, -0.03]}, "with_spin_orbit": {"sizes_of_spin_moments_μB": {"U": 1.73}}, "without_it_on_the_same_k_points": {"sizes_of_spin_moments_μB": {"U": 1.87}}, "list_of_orders": [{"order": "spins opposed in all of the U–U pairs at 5.43 Å and all at 7.36 Å", "energy_meV_per_magnetic_atom": -0.8}, {"order": "the ground state's order (spins opposed in all of the U–U pairs at 5.43 Å and none at 7.36 Å)", "energy_meV_per_magnetic_atom": -0.8}, {"order": "spins opposed in half of the U–U pairs at 5.43 Å and all at 7.36 Å", "energy_meV_per_magnetic_atom": -0.4}, {"order": "spins opposed in half of the U–U pairs at 5.43 Å and none at 7.36 Å", "energy_meV_per_magnetic_atom": -0.4}, {"order": "parallel spins", "energy_meV_per_magnetic_atom": 0}]}, "ground_state": {"method": "r²SCAN+U", "program": "dft", "energy_above_hull_meV_per_atom": 27}, "notes_on_the_results": {"notes": ["By their coarse meshes of k-points, the list's energies can be several meV off.", "The lowest orders that were compared lie within 1 meV per magnetic atom of each other, so in this method the crystal would order only below about 10 K, if at all, unless other pairs of spins couple more strongly.", "The crystal's relaxation moved far from the starting structure.", "Spins are opposed in all of the U–U pairs at 5.43 Å and in none at 7.36 Å. The spins form alternating (001) layers, 5.0 Å apart. The pairs that Cl bridges at over 140° are U–Cl–U at 5.43 Å (158°), all opposed.", "This is the lowest state found from nine collinear starts. The list's distances and energies, per U, are from rougher runs with fewer k-points, on the structure relaxed from parallel spins. With the full k-points, and relaxed only where that promised a gain, this state lies 0.8 meV per U below parallel spins. Relaxing this order promised next to no gain, so its structure is the one to which the parallel start relaxed. The list leaves out further states, from −0.4 up.", "The electrons with a U may settle in several states, and this is the lowest that a search found in this cell."]}}